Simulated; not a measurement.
{"film": "amorphous In–Ga oxide (In:Ga = 1:5)", "defect": "none", "method": "Plane-wave PAW DFT in VASP 6.6.1, with the potentials In_d, Ga_d_GW, Zn, O and H, at 450 eV, in a periodic amorphous cell of about 72 metal atoms, made self-consistent at the one k-point (¼, ¼, ¼). Each run begins with a rough one in PBEsol, which in a charged cell gives a BRMIX warning, as it starts from neutral atoms. Every run is a single point at a structure that r²SCAN relaxed in our DFT code, in a cell that a learned potential had quenched. r²SCAN and LAK are meta-GGAs, and HSE06 is a screened hybrid. A shift is a core electron's binding energy, as XPS sees it, less its element's mean in the perfect cell. An initial-state shift has no hole, and is that of the depth of r²SCAN's 1s level, for the metals too. A shift with the hole comes from the cost in total energy of taking an electron from one atom's O 1s, In 3d, Ga 2p or Zn 2p shell and out of the cell, while the valence electrons relax, without spin, and the atoms and the other core electrons are held. That cost less the 1s level's depth is set against its mean over eight O, or two atoms of that metal, drawn at random from the perfect cell, and the difference is added to the initial-state shift. So a cell's drawn atoms of one element have the same mean shift in every method, and the methods' agreement on the metals is partly by construction. The crystals were relaxed in r²SCAN in VASP, and then run likewise. In, Ga and Zn count as bonded to O within 2.65, 2.35 and 2.5 Å, and to H within 2.45, 2.2 and 2.25, and H to O within 1.3.", "film's_making": "The film is modelled by 8 cubic, periodic and stoichiometric cells of 180 atoms, with no surface and no hydrogen of their own. A learned potential cooled each from a melt, at 10 K/ps from 1,900 to 700 K, at no pressure. r²SCAN relaxed the cells to zero pressure, though a cube keeps a shear stress of about 1 GPa, and aged them: it put a vacancy (neutral, and +2) or a proton at each O, or a hydride beside each metal atom, relaxed, undid that and relaxed again, and kept any form that was over 0.04 eV lower with no O–O or metal–metal bond. A wider search can still find lower ones. A sputtered or ALD film isn't made so, and its structure may differ.", "known_errors": "An initial-state shift can have the wrong sign beside a defect: in our first 450 or so defects, r²SCAN's hole added 0.4 to 1.0 eV at a hydroxyl, and took 0.3 to 1.0 eV from a metal with trapped electrons, 0.2 ± 0.1 from a hydride's metal and 0.1 ± 0.2 from an O beside a vacancy. Beside a charged defect that was alone, with no free carriers, the shifts would be roughly 0.2 eV higher for each positive charge and lower for each negative one, which can be 100% of them, and that isn't added. The few drawn atoms leave the zero of the shifts with a hole unsure by about 0.04 eV, or 8% of a shift of 0.5 eV. In five defects' cells, a cutoff of 600 eV or four k-points moved r²SCAN's shifts by at most 0.01 eV, or 2% of their mean size. Between gases, such shifts were within about 5% of those of PySCF with all electrons, though each metal had only two or three gases. No larger cell was tried, and no second code has repeated a film.", "lab_check": "Against hydroxyls' measured O 1s shifts in eight crystalline hydroxides and oxyhydroxides, r²SCAN's were 14% (0.16 eV) off on average, mostly too small, which passes our bar of 25%. LAK's and HSE06's were 12% off. In amorphous InGaZnO₄, ZnGa₂O₄ and ZnAl₂O₄, seven separations of O 1s from a metal's line, less the same in that metal's own oxide, were 92% (0.23 eV) off in r²SCAN, which misses that bar, though the sources themselves scatter by 0.1 to 0.3 eV. The shifts of metal–metal bonds in GaSe and InSe had the right sign and were 33% too small, but are too few for a test. No shift at a vacancy or a hydride was checked.", "series": "XPS shifts: perfect cells of amorphous In–Ga oxide (In:Ga = 1:5)", "cell": {"name": "cell 4", "atoms": "In12 Ga60 O108", "side_Å": 13.06, "film's_density_g/cm³": 5.5}, "atoms": [{"line": "In 3d of atom 6", "neighbours": "O at 2.11, 2.14, 2.14, 2.16, 2.17 and 2.35 Å; nearest metal Ga at 3.10 Å", "initial-state_shift_in_r²SCAN_eV": -0.5, "shift_with_the_hole_eV": {"r²SCAN": -0.51, "LAK": -0.51, "HSE06": -0.52}}, {"line": "In 3d of atom 7", "neighbours": "O at 2.07, 2.10, 2.16, 2.17, 2.19 and 2.33 Å; nearest metal Ga at 3.11 Å", "initial-state_shift_in_r²SCAN_eV": -0.31, "shift_with_the_hole_eV": {"r²SCAN": -0.3, "LAK": -0.29, "HSE06": -0.29}}, {"line": "Ga 2p of atom 20", "neighbours": "O at 1.82, 1.83, 1.85 and 1.87 Å; nearest metal Ga at 3.03 Å", "initial-state_shift_in_r²SCAN_eV": -0.02, "shift_with_the_hole_eV": {"r²SCAN": -0.01, "LAK": -0.01, "HSE06": -0.01}}, {"line": "Ga 2p of atom 70", "neighbours": "O at 1.79, 1.88, 1.89 and 2.00 Å; nearest metal Ga at 3.01 Å", "initial-state_shift_in_r²SCAN_eV": 0.04, "shift_with_the_hole_eV": {"r²SCAN": 0.02, "LAK": 0.03, "HSE06": 0.03}}, {"line": "O 1s of atom 78", "neighbours_(and_how_many_O_each_metal_has)": "Ga at 1.83 Å (4 O), Ga at 1.89 Å (5 O), In at 2.14 Å (5 O)", "initial-state_shift_in_r²SCAN_eV": -0.08, "shift_with_the_hole_eV": {"r²SCAN": -0.1, "LAK": -0.09, "HSE06": -0.1}}, {"line": "O 1s of atom 96", "neighbours_(and_how_many_O_each_metal_has)": "Ga at 1.88 Å (5 O), Ga at 1.96 Å (5 O), In at 2.19 Å (6 O), In at 2.33 Å (6 O)", "initial-state_shift_in_r²SCAN_eV": 0.2, "shift_with_the_hole_eV": {"r²SCAN": 0.01, "LAK": 0.0, "HSE06": 0.02}}, {"line": "O 1s of atom 118", "neighbours_(and_how_many_O_each_metal_has)": "Ga at 1.85 Å (4 O), Ga at 1.89 Å (4 O), Ga at 1.89 Å (4 O)", "initial-state_shift_in_r²SCAN_eV": 0.28, "shift_with_the_hole_eV": {"r²SCAN": 0.38, "LAK": 0.38, "HSE06": 0.4}}, {"line": "O 1s of atom 119", "neighbours_(and_how_many_O_each_metal_has)": "Ga at 1.81 Å (4 O), Ga at 1.82 Å (4 O), In at 2.13 Å (6 O)", "initial-state_shift_in_r²SCAN_eV": -0.24, "shift_with_the_hole_eV": {"r²SCAN": -0.09, "LAK": -0.09, "HSE06": -0.11}}, {"line": "O 1s of atom 136", "neighbours_(and_how_many_O_each_metal_has)": "Ga at 1.83 Å (4 O), Ga at 1.84 Å (5 O), Ga at 2.02 Å (5 O)", "initial-state_shift_in_r²SCAN_eV": -0.12, "shift_with_the_hole_eV": {"r²SCAN": -0.01, "LAK": -0.01, "HSE06": -0.01}}, {"line": "O 1s of atom 153", "neighbours_(and_how_many_O_each_metal_has)": "Ga at 1.86 Å (5 O), Ga at 1.89 Å (5 O), In at 2.11 Å (6 O)", "initial-state_shift_in_r²SCAN_eV": -0.46, "shift_with_the_hole_eV": {"r²SCAN": -0.55, "LAK": -0.58, "HSE06": -0.57}}, {"line": "O 1s of atom 162", "neighbours_(and_how_many_O_each_metal_has)": "Ga at 1.89 Å (4 O), Ga at 1.92 Å (4 O), Ga at 1.94 Å (4 O)", "initial-state_shift_in_r²SCAN_eV": 1.01, "shift_with_the_hole_eV": {"r²SCAN": 0.95, "LAK": 0.97, "HSE06": 0.98}}, {"line": "O 1s of atom 173", "neighbours_(and_how_many_O_each_metal_has)": "Ga at 1.88 Å (5 O), Ga at 1.88 Å (5 O), Ga at 1.97 Å (5 O)", "initial-state_shift_in_r²SCAN_eV": -0.23, "shift_with_the_hole_eV": {"r²SCAN": -0.22, "LAK": -0.22, "HSE06": -0.24}}], "initial-state_shifts_of_all_its_atoms_in_r²SCAN_eV": {"In": {"atoms": 12, "standard_deviation": 0.37, "least": -0.66, "most": 0.67, "mean_by_neighbours,_where_three_or_more_have_them": {"the 4 with 5 O": 0.36, "the 8 with 6 O": -0.18}}, "Ga": {"atoms": 60, "standard_deviation": 0.26, "least": -0.51, "most": 0.56, "mean_by_neighbours,_where_three_or_more_have_them": {"the 36 with 4 O": 0.08, "the 23 with 5 O": -0.12}}, "O": {"atoms": 108, "standard_deviation": 0.41, "least": -1.02, "most": 1.01, "mean_by_neighbours,_where_three_or_more_have_them": {"the 3 with Ga2": -0.77, "the 44 with Ga3": 0.16, "the 3 with In2Ga": 0.02, "the 6 with In2Ga2": 0.02, "the 44 with InGa2": -0.11, "the 5 with InGa3": 0.11}}}, "mean_binding_energy_of_O_1s_less_a_metal_line's,_less_the_same_in_its_crystalline_oxide_eV": {"In 3d, against In₂O₃": {"r²SCAN": 0.24, "LAK": 0.27, "HSE06": 0.25}, "Ga 2p, against β-Ga₂O₃": {"r²SCAN": -0.18, "LAK": -0.15, "HSE06": -0.18}}, "mean_seconds_for_one_hole_on_16_vCPUs,_with_the_last_two_starting_from_r²SCAN's_orbitals": {"the start in PBEsol": 248, "r²SCAN": 363, "LAK": 441, "HSE06": 2674}, "run_times": ["r²SCAN ground state, with core levels and field gradients, in VASP (180 atoms): 686 s on 16 vCPUs (Intel Xeon).", "single points with a core hole in r²SCAN, then LAK, then HSE06, in VASP, 12 runs (180 atoms): 2,665 to 5,476 s each on 16 vCPUs (AMD EPYC, Intel Xeon).", "LAK ground state, with core levels and field gradients, in VASP (180 atoms): 755 s on 16 vCPUs (Intel Xeon).", "HSE06 ground state, with core levels and field gradients, in VASP (180 atoms): 4,789 s on 16 vCPUs (Intel Xeon)."]}